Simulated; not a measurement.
{"formula": "Rb4PaU3S12", "space_group": "Im-3m", "property": "relaxed structure and formation energy", "method": {"name": "r²SCAN+rVV10", "program": "dft", "known_error": "On compounds of Pa to Cm in our tests, with or without rVV10, it missed over 50 measured formation enthalpies by 0.07 to 0.08 eV per atom and 147 volumes by 2.2% on average. Its competing phases and elements may have used any of our builds. Put on one zero, their energies agreed within 0.13 meV per atom in nine of ten, but about one magnetic run in fifty ended in another state."}, "notes": ["A learned potential took the relaxation's first steps, and DFT finished it. No distortion of lower symmetry was looked for, except any that an order of spins or orbitals brings, so the crystal may be unstable against one.", "The values with spin–orbit coupling rest on a further run, with no atom moved and the spins started along c. All the others leave it out. With Pa to Cm we haven't tested the coupling's effect on the formation energy against measurement, and it can differ much between functionals and between programs.", "The hull is built from a list of measured and predicted phases of these elements, in the same method. Most of those were relaxed by a learned potential and then loosely by DFT, which in a few left the potential's cell as it was.", "In our tests the cohesive energies of Th to Cm missed by up to 1 eV per atom.", "A label such as S1 counts that element's sites, in the structure's order.", "The formation energy is relative to bcc Rb, tetragonal Pa, α-U and orthorhombic S₈.", "Our list of phases has no other structure of this formula, so none was compared.", "Few compounds of Pa have been made, so a missing competing phase is likelier than usual.", "A partly filled 5f shell has several states in r²SCAN, and a calculation can end in one that is up to 0.1 eV per atom above the lowest, with another gap and another ranking of the magnetic orders.", "The moments on uranium are the spins alone, without the orbital moment, which opposes the spin and is usually as large or larger. The real moments on uranium, and their order, may be quite different, or they may vanish.", "Protactinium and uranium have no stable isotopes, so this crystal is radioactive.", "Whether the band gap is direct is left open, since the calculated cell, of 40 atoms, is nearly 8 copies of a smaller one, whose bands it folds together. r²SCAN puts the filled 5f levels of uranium too high and the empty ones too low, so the real gap may be much wider than r²SCAN's.", "Its band edges weren't searched for again with spin–orbit coupling, so its gap with that may be too wide. Its two gaps alone don't show whether spin–orbit coupling has inverted the bands.", "With spin–orbit coupling a gap in r²SCAN+rVV10 is usually too narrow, unless the bands are inverted, so it needn't be nearer the real one than the gap without.", "r²SCAN+rVV10 can choose the wrong magnetic order, or give one to a crystal that really has none."], "caution": "Some of these results are doubtful; see the notes after them.", "structure": {"cell": {"a": 10.399}, "sites": [["Rb", "8c", 0.25, 0.25, 0.25], ["Pa", "2a", 0, 0, 0], ["U", "6b", 0, 0.5, 0.5], ["S", "12d", 0.25, 0, 0.5], ["S", "12e", 0.2511, 0, 0]], "relaxed_in": "r²SCAN+rVV10", "before_relaxation": {"source": "a calculated one from the Alexandria database", "space_group": "Im-3m", "cell": {"a": 10.481}, "sites": [["Rb", "8c", 0.25, 0.25, 0.25], ["Pa", "2a", 0, 0, 0], ["U", "6b", 0, 0.5, 0.5], ["S", "12d", 0.25, 0, 0.5], ["S", "12e", 0.251, 0, 0]]}}, "values": {"formation_energy_eV_per_atom": -1.676, "energy_above_hull_meV_per_atom": 1, "cohesive_energy_eV_per_atom": 4.93, "band_gap_eV": 1.04, "density_g_per_cm3": 4.94, "volume_Å3_per_atom": 28.11, "magnetic_order": "antiferromagnetic", "kind_of_order_is_decided_in_this_method": false, "net_moment_μB_per_formula_unit": 0.0, "formation_energy_with_spin_orbit_eV_per_atom": -1.689, "band_gap_with_spin_orbit_eV": 0.79, "dimensions_of_bonding": 3, "is_polar": false, "nearest_neighbours_Å": {"U–S": 2.59, "Pa–S": 2.61, "Rb–S": 3.68}, "neighbours": {"Rb": "12 S at 3.68 Å [RbS₁₂ cuboctahedron]", "Pa": "6 S at 2.61 Å [PaS₆ octahedron]", "U": "6 S (2 at 2.59 and 4 at 2.60 Å) [US₆ octahedron]", "S1": "2 U at 2.60 Å (180° apart) and 4 Rb at 3.68 Å", "S2": "1 U at 2.59 Å, 1 Pa at 2.61 Å and 4 Rb at 3.68 Å"}, "lowest_mixture_of_other_formulas": [{"formula": "RbUS3", "space_group": "Pm-3m", "share_of_atoms": 0.75, "formation_energy_eV_per_atom": -1.635, "structure_is_from": "Alexandria"}, {"formula": "RbPaS3", "space_group": "Pm-3m", "share_of_atoms": 0.25, "formation_energy_eV_per_atom": -1.804, "structure_is_from": "OQMD"}], "energy_above_that_mixture_meV_per_atom": 1}, "notes_on_the_results": {"notes": ["Through its 6 S, Pa shares corners with 6 U. Through its 6 S, U shares corners with 2 Pa and 4 U (U–S–U 180°). That count leaves out Rb.", "Its orders lie further apart than couplings of spins could put them, mostly by their fillings of the 5f orbitals, so the order is in doubt."]}, "run_times": {"relaxation_and_ground_state": ["The learned potential PET-OMat, first guess at the structure, which DFT may not use (20 atoms): 7 s on 4 vCPUs (Intel Xeon).", "r²SCAN+rVV10 single point (20 atoms, 3×3×3 k-mesh, spin-polarised): 93 s on 4 vCPUs (Intel Xeon).", "r²SCAN+rVV10 single point, 6 runs (spin-polarised): from 24 s (20 atoms, 4×4×4 k-mesh, light settings) to 95 s (40 atoms, 32 k-points, light settings) on 16 vCPUs, summing to 5.6 min.", "r²SCAN+rVV10 relaxation, 2 runs (20 atoms, spin-polarised): 40 s (4×4×4 k-mesh, 2 steps) and 76 s (32 k-points, 5 steps) on 16 vCPUs (AMD EPYC).", "r²SCAN+rVV10 single point (20 atoms, 4×4×4 k-mesh, light settings): 26 s on 4 vCPUs (Intel Xeon).", "r²SCAN+rVV10 single point, 2 runs (40 atoms, 32 k-points, spin-polarised): 17 s and 25 s (light settings) on 16 vCPUs.", "r²SCAN+rVV10 single point with band energies, 3 runs (40 atoms, spin-polarised): from 13 s (32 k-points, bands at 2 k-points) to 33 s (32 k-points, bands at 16 k-points) on 16 vCPUs (AMD EPYC), summing to 68 s.", "r²SCAN+rVV10+SOC single point with band energies (40 atoms, 2×2×2 k-mesh, bands at 7 k-points): 92 s on 16 vCPUs (Intel Xeon).", "Together these used 3.1 vCPU-hours."]}}